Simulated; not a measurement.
{"formula": "Ba3Er2Cu2PtO10", "space_group": "C2/m", "property": "surface energy and band edges", "of": {"face": "(1 0 0)", "termination": "ErO2, with O at 0.22 Å beneath it as cut"}, "method": {"name": "r²SCAN on a slab, with HSE06 for the band edges that are marked so", "program": "our DFT code", "known_error": "Magnets with a gap are untested, and on ten faces of other crystals ionisation energies were on average 0.8 eV too low in r²SCAN and 0.4 eV off in HSE06, and up to 1.7 and 1.1 too low."}, "notes": ["The slab was started in the crystal's magnetic order, and no other was tried at the face.", "The band edges are the crystal's own, and leave out the face's states in the gap.", "The moments are sizes, for each element's outermost atoms, however deep those lie. Each is within a sphere whose radius is about 0.4 of its atom's shortest bond, so a change in that bond at the face changes the value by that alone.", "The cut breaks 14.1 Ba–O (2.50 to 3.04 Å) and 9.4 Er–O (2.23 Å) bonds per nm², for the two new faces together.", "The slab's atoms weren't shaken in DFT, so any distortion that orders the orbitals at the face may have been missed. In our tests with a U on six faces whose ions have a choice of orbitals, shaking lowered two surface energies, by 12 and 23%.", "The band edges leave out the 4f levels of Er, which may really lie in the gap and set the ionisation energy or the affinity.", "The slab is bare and stoichiometric. A learned potential (PET-OMat) chose its cut and starting positions, from which r²SCAN relaxed it, with its middle held. A reconstruction may have been missed.", "The values leave out spin–orbit coupling.", "The remaining notes are on the crystal's structure and ground state.", "Er is calculated as trivalent, with its 4f electrons held in the core, so their moment and levels are left out. Its PAW file is pslibrary's, regenerated with an added f projector that was set by agreement with VASP.", "The ground state's values with spin–orbit coupling are our DFT code's without it, plus the changes that VASP finds in r²SCAN, since our DFT code can't add it with our PAW files that hold 4f electrons in the core.", "r²SCAN can choose the wrong magnetic order, or give one to a crystal that really has none."], "caution": "Some of these results are doubtful; see the notes after them.", "structure": {"cell": {"a": 12.417, "b": 5.8, "c": 7.363, "beta": 105.68}, "sites": [["Ba", "2a", 0, 0, 0], ["Ba", "4i", 0.1528, 0, 0.5397], ["Er", "4i", 0.3107, 0, 0.1255], ["Cu", "4i", 0.4104, 0, 0.8004], ["Pt", "2d", 0, 0.5, 0.5], ["O", "4i", 0.3326, 0, 0.4491], ["O", "8j", 0.0183, 0.281, 0.7206], ["O", "8j", 0.184, 0.2714, 0.1262]], "relaxed_in": "r²SCAN", "starting_structure": "a calculated one from the Materials Project", "slab": {"atoms": 54, "thickness_A": 17.9, "surface_cell": {"a": 5.8, "b": 7.36, "gamma": 90.0}}}, "values": {"surface_energy_J_per_m2": 1.26, "ionisation_energy_eV": 3.52, "electron_affinity_eV": 2.04, "ionisation_energy_hse06_eV": 4.46, "electron_affinity_hse06_eV": 1.0, "gap_at_face_eV": 0.99, "filled_surface_states_above_valence_top_eV": 0.49, "tensile_surface_stress_averaged_over_directions_N_per_m": -0.2, "outer_atoms_move_out_from_slab_middle_A": {"O": -0.15, "Er": -0.35}, "moment_within_spheres_of_topmost_atoms_μB": {"Cu": 0.58}, "their_moment_within_spheres_in_the_crystal_μB": {"Cu": 0.61}}, "ground_state": {"method": "r²SCAN", "program": "our DFT code", "energy_above_hull_meV_per_atom": 0, "magnetic_order_without_4f_moments": "antiferromagnetic"}, "notes_on_the_results": {"notes": ["Relaxing moves Ba atoms by up to 1.1 Å, so the values are of a face that has rearranged, and may no longer end as it was cut.", "The remaining notes are on the crystal's structure and ground state.", "Without a U, the gap in r²SCAN of a compound with moments on an open d shell can be several times too narrow."]}, "run_times": {"this_property": ["The learned potential PET-OMat, first guess at the structure, which DFT may not use (18 atoms): 14 s on 4 vCPUs (Intel Xeon).", "The learned potential PET-OMat, screening and relaxations of candidate slabs, 4 runs: from 1.9 min (at most 96 atoms, 1 face) to 7.8 min (at most 96 atoms, 14 faces) on 16 vCPUs (AMD EPYC), summing to 17 min.", "Our DFT code, r²SCAN relaxation in a fixed cell, 6 runs (spin-polarised, cell with vacuum): from 68 s (36 atoms, 9 k-points, 7 steps) to 4.7 min (90 atoms, 12 k-points, 6 steps) on 16 vCPUs, summing to 17 min.", "Our DFT code, r²SCAN single point, 13 runs (spin-polarised): from 41 s (18 atoms, 5×5×5 k-mesh) to 11 min (90 atoms, 20 k-points, cell with vacuum) on 16 vCPUs, summing to 31 min.", "Our DFT code, r²SCAN single point (18 atoms, 48 k-points, spin-polarised): 1.7 min on 4 vCPUs (Intel Xeon).", "Our DFT code, r²SCAN single point with band energies, 3 runs (spin-polarised, cell with vacuum): from 3.6 min (54 atoms, 20 k-points, bands at 22 k-points) to 13 min (90 atoms, 20 k-points, bands at 20 k-points) on 16 vCPUs (Intel Xeon), summing to 24 min.", "Our DFT code, r²SCAN single point with band energies (18 atoms, 30 k-points, bands at 1 k-point, spin-polarised): 50 s on 4 vCPUs (Intel Xeon).", "Our DFT code, HSE06 single point with band energies (18 atoms, 30 k-points, bands at 2 k-points, spin-polarised): 4.7 min on 16 vCPUs (Intel Xeon).", "Our DFT code, HSE06 single point, unfinished (54 atoms, 6 k-points, spin-polarised, cell with vacuum): 5.0 h on 16 vCPUs (Intel Xeon).", "Our DFT code, HSE06 single point, 2 runs (36 atoms, 9 k-points, spin-polarised, cell with vacuum): 24 to 52 min each on 16 vCPUs.", "Together these used 125 vCPU-hours.", "These runs were for 3 cuts of its faces together."]}}